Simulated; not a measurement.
{"formula": "Cu8GeS6", "space_group": "Pmn2_1", "property": "band gap's change with temperature", "method": {"name": "the non-adiabatic theory of Allen, Heine and Cardona, with r²SCAN's electrons and harmonic phonons from displaced atoms in a supercell", "program": "VASP 6.6.1, with our DFT code for the Born charges, the electronic permittivity and the expansion's effect on the gap; UPET 0.3.1 for the learned potentials; phonopy 4.13.0 to test the phonons; and our own scripts for the force constants, the longest polar waves, Fröhlich's estimate and the expansion", "known_error": "In our tests on tetrahedral group IV, III–V and II–VI semiconductors, 12 slopes near 300 K were typically 12% off measurement, mostly too gentle, and 15 zero-point shifts 40% off (most against the values in Miglio et al., arXiv:2011.12765), mostly too large in size, but other crystals may err far more: in LiH the method missed nearly all of the gap's measured fall from 0 to 300 K."}, "notes": ["Each shift, and each change of the cell, is from the static crystal, whose atoms are at rest. A band edge's shift is positive upward in energy. The edges' wave vectors are the ground state's, and a real or warm crystal may order its valleys otherwise. Excitons, spin–orbit coupling and the phonons' anharmonicity are left out.", "The thermal expansion is by the quasi-harmonic approximation to first order, in the learned potential PET-OMAD, on a structure that the potential relaxed and DFT didn't. Its strains are put on the cell that is given, and DFT gives their effect on the gap.", "The phonons were calculated in one supercell, of 60 atoms and with one wave vector for its electrons, and interpolated to a mesh of 10×12×8, with a correction for longer polar waves.", "A broadening of the levels by 20 meV leaves the polar phonons' part of the slope unsure by about 20%, and usually too steep.", "The interpolation has the atoms' dipoles but not their quadrupoles, which overstates the piezoelectric coupling to sound, and can steepen the gap's fall by a few hundredths of a meV/K.", "The real gap of some compounds of Cu widens with warming. If this is such a crystal, even the slope's sign may be wrong. After our tests, and with our DFT code, this method gave PbTe +0.03 meV/K in all and −0.08 at a fixed lattice, against a measured +0.3 to +0.5 (quoted in arXiv:1809.02643).", "Fröhlich's binding, αħω, is what the field of the polar phonons alone would give a carrier at its band edge, and is only for comparison. Its mass is the square of the mean of √m over directions and over the edge's bands, a polar phonon's energy from the edge.", "The remaining notes are on the crystal's structure and ground state.", "r²SCAN puts Cu's and Ag's filled d levels too high, so such a compound's gap is typically 0.6 to 1.1 eV too narrow, and can close."], "caution": "Some of these results are doubtful; see the notes after them.", "structure": {"cell": {"a": 7.007, "b": 6.947, "c": 9.765}, "sites": [["Cu", "2a", 0, 0.1096, 0], ["Cu", "2a", 0, 0.1993, 0.4339], ["Cu", "4b", 0.208, 0.6239, 0.8316], ["Cu", "4b", 0.2348, 0.665, 0.1076], ["Cu", "4b", 0.205, 0.0188, 0.2298], ["Ge", "2a", 0, 0.7482, 0.4828], ["S", "2a", 0, 0.2784, 0.2153], ["S", "2a", 0, 0.512, 0.6352], ["S", "2a", 0, 0.7776, 0.9808], ["S", "2a", 0, 1.0043, 0.6155], ["S", "4b", 0.2396, 0.258, 0.8597]], "relaxed_in": "r²SCAN", "starting_structure": "a measured one from the Crystallography Open Database"}, "values": {"slope_at_300_K_meV_per_K": null, "zero_point_shift_meV": null, "shift_at_300_K_meV": null, "change_from_0_to_300_K_meV": null, "band_gap_at_300_K_in_r²SCAN_eV": null, "by_vibrations_at_a_fixed_lattice": {"slope_at_300_K_meV_per_K": -0.2, "zero_point_shift_meV": -68, "shift_at_300_K_meV": -101}, "valence_edge_at_a_fixed_lattice": {"at": "Γ", "slope_at_300_K_meV_per_K": 0.03, "zero_point_shift_meV": 21, "shift_at_300_K_meV": 25}, "conduction_edge_at_a_fixed_lattice": {"at": "Γ", "slope_at_300_K_meV_per_K": -0.17, "zero_point_shift_meV": -48, "shift_at_300_K_meV": -76}, "frohlich_coupling": {"hole": 1.3, "electron": 0.61}, "frohlich_binding_meV": {"hole": 21, "electron": 10}, "frohlich_mass_m_e": {"hole": 1.2, "electron": 0.25}, "mean_electronic_permittivity": 9.9, "mean_static_permittivity": 16.5, "mean_polar_phonon_meV": 16, "mean_phonon_meV": 21, "rms_displacement_along_one_axis_pm": {"S": {"0 K": 5.2, "300 K": 10.6}, "Cu": {"0 K": 5.9, "300 K": 15.7}, "Ge": {"0 K": 4.0, "300 K": 8.8}}}, "ground_state": {"method": "r²SCAN", "program": "our DFT code", "energy_above_hull_meV_per_atom": 71, "band_gap_eV": 0.99, "magnetic_order": "none"}, "notes_on_the_results": {"notes": ["Relaxed again for the vibrations, in the same cell, the atoms move by up to 0.01 Å.", "The expansion changes the volume by +0.62% at 0 K and +1.78% at 300 K, by which temperature it has changed a by +0.09%, b by +0.35% and c by +1.33%.", "That would move the gap by −33 meV at 0 K and −101 meV at 300 K, with a slope of −0.310 meV/K.", "A second learned potential, PET-MAD, gives its own expansion, likewise of a structure that it relaxed, which moves the gap by −19 meV at 0 K and −56 meV at 300 K, with a slope of −0.153 meV/K.", "The two potentials differ too much for either to be trusted.", "With that expansion the gap's shifts at 0 and 300 K would be −101 and −202 meV, with a slope of −0.509 meV/K. Those totals are too unsure to be among the values, and the shifts at a fixed lattice aren't those of a real crystal.", "Halving that mesh moves the shifts at 0 and 300 K by 13 and 1 meV, and the slope by 0.05 meV/K.", "In VASP's runs for the vibrations, the gap between the wave vectors of the ground state's edges is 1.00 eV before any shift."]}, "run_times": {"this_property": ["Our DFT code, r²SCAN single point, 8 runs (30 atoms): from 22 s (72 k-points) to 31 s (90 k-points) on 16 vCPUs (AMD EPYC), summing to 3.5 min.", "Our DFT code, r²SCAN DFPT permittivity and Born charges with their ground state (30 atoms, 72 k-points, further k-points of its own for the field's response): 3.8 min on 16 vCPUs (AMD EPYC).", "The learned potential PET-OMAD, relaxation, and quasi-harmonic phonons in supercells (30-atom unit cell): 14 min on 4 vCPUs (AMD EPYC).", "Our DFT code, r²SCAN single point with band energies, 7 runs (30 atoms, bands at 33 k-points): from 29 s to 38 s (both of those: 72 k-points) on 16 vCPUs (AMD EPYC), summing to 3.9 min.", "The learned potential PET-MAD, relaxation, and quasi-harmonic phonons in supercells (30-atom unit cell): 17 min on 4 vCPUs (AMD EPYC)."]}}